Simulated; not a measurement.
{"formula": "Mg2RhTe", "space_group": "Cmcm", "property": "optical response and colour of a metal", "method": {"name": "r²SCAN", "program": "dft", "known_error": "In our tests on 21 metals, its reflectance near 633 nm missed the measured one by 4 percentage points in the median, but by 19 to 28 in copper, TiN and AuAl₂, and in an earlier test by 38 in VN."}, "notes": ["The spectrum is that of independent particles, without local fields or spin–orbit coupling. The free electrons' damping isn't calculated, but taken as 0.1 eV. The transitions between bands are smeared by 0.1 eV, and their lifetimes, which would smooth peaks and dips, are left out.", "A reflectance is a flat surface's at normal incidence, and the colour is that of its mirror reflection in daylight. They and ε are means over polarisations. The film is free-standing and has that mean ε, and the sunlight is AM1.5G. The sphere is far smaller than the wavelength, and a value for a range is a mean over photon energy. The dip is the lowest clear local minimum from 390 to 750 nm, and its place is only rough.", "The lowest plasmon is taken as the first energy at which ε₁ rises through zero with an ε₂ under 2, or under 5 if that zero is sharp. The strongest peak of energy loss can lie far higher. Over 8 eV ε₁ often grazes zero, so the plasmon can be many eV wide, and another zero could have counted. Its energy hasn't been tested against measurement."], "structure": {"cell": {"a": 4.48, "b": 12.578, "c": 6.07}, "sites": [["Mg", "4c", 0, 0.1756, 0.25], ["Mg", "4c", 0, 0.4974, 0.25], ["Rh", "4a", 0, 0, 0], ["Te", "4c", 0, 0.8265, 0.25]], "relaxed_in": "r²SCAN", "starting_structure": "a calculated one from the Alexandria database"}, "values": {"unscreened_plasma_energy_of_free_electrons_eV": 3.91, "least_unscreened_plasma_energy_over_polarisations_eV": 2.92, "polarisation_of_plasmon_and_onset": "along a", "lowest_plasmon_eV": 14.83, "interband_onset_eV": null, "reflectance_percent": {"450 nm": 34, "550 nm": 36, "633 nm": 36, "650 nm": 36}, "permittivity_at_633_nm": {"ε1": 5.2, "ε2": 9.3}, "dip_in_reflectance": {"wavelength_nm": 500, "reflectance_percent": 32}, "interband_ε2": {"0.5 eV": 13, "0.75 eV": 5.8, "1 eV": 4.9, "1.25 eV": 3.7, "1.5 eV": 4.6, "2 eV": 9.1, "3 eV": 8.4, "5 eV": 8.8}, "colour_CIELAB": {"L*": 66, "a*": 2, "b*": 2, "C*": 3}, "sunlight_absorbed_by_an_opaque_piece_percent": 57, "daylight_through_a_10_nm_film_percent": 46, "width_of_hyperbolic_range_eV": 0.54, "absorption_of_a_small_sphere_in_water_um2_per_um3": {"400 to 700 nm": 17, "700 to 1350 nm": 9.7}, "mean_interband_ε2_from_800_to_2500_nm": 5.6}, "ground_state": {"method": "r²SCAN", "program": "dft", "energy_above_hull_meV_per_atom": 122, "magnetic_order": "none"}, "notes_on_the_results": {"notes": ["The free electrons' plasma energy is 3.91 eV (5.4 along a, 2.9 along b and 2.9 along c). The plasmon is given for light polarised along a, where the crystal conducts best. That polarisation's ε₁ first rises through zero at 1.76 eV, but with an ε₂ of 4.1 that is too damped to count as a plasmon. With such a loss a zero counts only if its width is under a fifth of its energy, and this one's width is 0.58 eV. The lowest zero that is sharp, or has little loss, is the plasmon at 14.83 eV.", "Up to 8 eV, the mean ε₂ of the transitions between bands has local peaks of 9.1 at 1.9 eV, 10 at 3.4 eV and 9.2 at 5.4 eV. For light polarised along a, the ε₂ of the transitions between bands is already over 1 at 0.3 eV, the lowest energy that is looked at, so no onset is given. A clear window, in which it stays under 1 just above the plasmon, is looked for only where the plasmon lies under 5 eV.", "At 633 nm, by axis, ε is 2.6 + 6.1i along a, 11 + 8.3i along b and 1.9 + 13i along c. Depending on the polarisation, it reflects 28% along a, 36% along b and 45% along c, a contrast of 17 points.", "Between 0.5 and 5 eV, a small sphere of it in water absorbs with its most prominent peak at 1.53 eV, where its cross-section for each volume is 19 μm² per μm³ and ε is −3.7 + 3.2i for the polarisation that absorbs most. By 5 eV that cross-section has risen further, to 37. The sphere's plasmon needs ε₁ near −3.5 and a small ε₂.", "From 1.01 eV to 1.55 eV the crystal is hyperbolic: ε₁ is negative for one polarisation and positive for another, and in both larger in size than ε₂. The loss matters least at 1.24 eV, where ε is −12 + 3.3i along a, 6.6 + 1.8i along b and 5.6 + 8.6i along c. Its lower end is set by the positive ε₁, and just beyond it ε is 2.5 + 2.7i along b. Its upper end is set by the negative ε₁, and just beyond it ε is −3.1 + 3.3i along a."]}, "run_times": {"this_property": ["r²SCAN single point with independent-particle optics (8 atoms, 360 k-points, 180-point k-mesh for the optics, 114 bands, k·p interpolation between the k-points): 90 s on 4 vCPUs (Intel Xeon)."]}}